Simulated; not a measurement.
{"formula": "SrCaIrSi", "space_group": "R3m", "property": "optical response and colour of a metal", "method": {"name": "r²SCAN+rVV10", "program": "dft", "known_error": "In our tests on 21 metals, its reflectance near 633 nm missed the measured one by 4 percentage points in the median, but by 19 to 28 in copper, TiN and AuAl₂, and in an earlier test by 38 in VN."}, "notes": ["The spectrum is that of independent particles, without local fields or spin–orbit coupling. The free electrons' damping isn't calculated, but taken as 0.1 eV. The transitions between bands are smeared by 0.1 eV, and their lifetimes, which would smooth peaks and dips, are left out.", "A reflectance is a flat surface's at normal incidence, and the colour is that of its mirror reflection in daylight. They and ε are means over polarisations. The film is free-standing and has that mean ε, and the sunlight is AM1.5G. The sphere is far smaller than the wavelength, and a value for a range is a mean over photon energy. The dip is the lowest clear local minimum from 390 to 750 nm, and its place is only rough.", "Local fields would change ε most for light polarised perpendicular to its layers.", "The lowest plasmon is taken as the first energy at which ε₁ rises through zero with an ε₂ under 2, or under 5 if that zero is sharp. The strongest peak of energy loss can lie far higher. Over 8 eV ε₁ often grazes zero, so the plasmon can be many eV wide, and another zero could have counted. Its energy hasn't been tested against measurement."], "values": {"unscreened_plasma_energy_of_free_electrons_eV": 4.34, "least_unscreened_plasma_energy_over_polarisations_eV": 2.31, "polarisation_of_plasmon_and_onset": "across c", "lowest_plasmon_eV": 8.4, "interband_onset_eV": null, "reflectance_percent": {"450 nm": 46, "550 nm": 55, "633 nm": 44, "650 nm": 47}, "permittivity_at_633_nm": {"ε1": -1.2, "ε2": 8.6}, "dip_in_reflectance": {"wavelength_nm": 610, "reflectance_percent": 41}, "interband_ε2": {"0.5 eV": 49, "0.75 eV": 22, "1 eV": 9.9, "1.25 eV": 7.0, "1.5 eV": 6.8, "2 eV": 8.6, "3 eV": 5.6, "5 eV": 2.8}, "plasmonic_quality_−ε1/ε2_at_633_nm": 0.15, "colour_CIELAB": {"L*": 76, "a*": -11, "b*": 5, "C*": 12}, "sunlight_absorbed_by_an_opaque_piece_percent": 44, "daylight_through_a_10_nm_film_percent": 42, "width_of_hyperbolic_range_eV": 0.14, "absorption_of_a_small_sphere_in_water_um2_per_um3": {"400 to 700 nm": 31, "700 to 1350 nm": 11}, "mean_interband_ε2_from_800_to_2500_nm": 16}, "structure": {"cell": {"a": 4.104, "c": 23.994}, "sites": [["Sr", "3a", 0, 0, 0], ["Ca", "3a", 0, 0, 0.1731], ["Ir", "3a", 0, 0, 0.4244], ["Si", "3a", 0, 0, 0.7585]], "relaxed_in": "r²SCAN+rVV10", "starting_structure": "a calculated one from the Alexandria database"}, "ground_state": {"method": "r²SCAN+rVV10", "program": "dft", "energy_above_hull_meV_per_atom": 56, "magnetic_order": "none"}, "notes_on_the_results": {"notes": ["The free electrons' plasma energy is 4.34 eV (5.1 across c and 2.3 along c). The plasmon is given for light polarised across c, where the crystal conducts best. That polarisation's ε₁ first rises through zero at 4.79 eV, but with an ε₂ of 2.5 that is too damped to count as a plasmon. With such a loss a zero counts only if its width is under a fifth of its energy, and this one's width is 1.46 eV. The lowest zero that is sharp, or has little loss, is the plasmon at 8.40 eV.", "Up to 8 eV, the mean ε₂ of the transitions between bands has local peaks of 13 at 2.1 eV and 3.8 at 5.5 eV. For light polarised across c, the ε₂ of the transitions between bands is already over 1 at 0.3 eV, the lowest energy that is looked at, so no onset is given. A clear window, in which it stays under 1 just above the plasmon, is looked for only where the plasmon lies under 5 eV.", "At 633 nm, by axis, ε is −3.4 + 9.0i across c and 3.1 + 7.7i along c. Depending on the polarisation, it reflects 50% across c and 32% along c, a contrast of 18 points.", "Between 0.5 and 5 eV, a small sphere of it in water absorbs with its most prominent peak at 3.52 eV, where its cross-section for each volume is 74 μm² per μm³ and ε is −2.3 + 3.6i for the polarisation that absorbs most. The sphere's plasmon needs ε₁ near −3.5 and a small ε₂.", "From 1.48 eV to 1.62 eV the crystal is hyperbolic: ε₁ is negative for one polarisation and positive for another, and in both larger in size than ε₂. The loss matters least at 1.56 eV, where ε is −9.9 + 6.5i across c and 5.3 + 4.3i along c. Its lower end is set by the positive ε₁, and just beyond it ε is 3.6 + 3.6i along c. Its upper end is set by the negative ε₁, and just beyond it ε is −5.9 + 6.5i across c."]}, "run_times": {"this_property": ["r²SCAN+rVV10 single point with independent-particle optics (4 atoms, 578 k-points, 289-point k-mesh for the optics, 69 bands, k·p interpolation between the k-points): 56 s on 4 vCPUs (Intel Xeon)."]}}